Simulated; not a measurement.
{"formula": "SiAs4Se8", "space_group": "F-43m", "property": "point defect", "of": {"defect": "As on Si's site"}, "method": {"name": "HSE06 supercell at one k-point, with the atoms held where r²SCAN+rVV10 left them after a search in PBEsol, and corrected for its size", "program": "VASP 6.6.1, with our DFT code for the band gap and the permittivities, our DFT code for the step to the valence-band top, and pydefect 0.10.1 for the correction", "known_error": "This sort of defect wasn't checked systematically, but donors' levels deeper than 0.1 eV were 0.3 eV from measured ones on average, and anion vacancies' 0.5 eV. Any check of this hybrid's levels against measurement, here or in the notes, used r²SCAN's step from the supercell's highest filled level to the valence-band top. None was repeated with the hybrid's own step, which is used here. That step is calculated in our DFT code, and is taken to be the same in VASP."}, "notes": ["Charges from +1 to −1 were calculated, in a supercell of 52 atoms whose images lie 10.9 Å apart. There, at one mean-value k-point, away from Γ, VASP relaxed nine defect structures with PBEsol, and then, with r²SCAN+rVV10, the best at each charge that the defect held. A relaxation stops, often at its first step in the second functional, once it is predicted to gain under 4 meV more in the first or 8 meV in the second, and that gain is counted. One that runs out of steps may have up to 50 meV left. The size correction (after Kumagai and Oba) uses a static permittivity of 28."], "caution": "Some of these results are doubtful; see the notes after them.", "values": {"host_band_gap_eV": 1.03, "stable_charges": [1, -1], "transition_levels": [{"charges": "+1/-1", "above_valence_band_eV": 0.35, "below_conduction_band_eV": 0.68}]}, "structure": {"cell": {"a": 10.911}, "sites": [["Si", "4a", 0, 0, 0], ["As", "16e", 0.3853, 0.3853, 0.3853], ["Se", "16e", 0.1207, 0.1207, 0.1207], ["Se", "16e", 0.6193, 0.6193, 0.6193]], "relaxed_in": "r²SCAN+rVV10", "starting_structure": "a calculated one from the Open Quantum Materials Database"}, "ground_state": {"method": "r²SCAN+rVV10", "program": "our DFT code", "energy_above_hull_meV_per_atom": 49, "magnetic_order": "none"}, "notes_on_the_results": {"notes": ["VASP then ran HSE06 on three of the defect's structures and on the perfect cell, with the atoms held. Those are the states that were stable in r²SCAN or might become so, and the hybrid hasn't tested any other charge. The valence-band top is the perfect cell's highest level, moved by HSE06's own step from its k-point to the true top, and the gap of 1.0 eV is HSE06's by our DFT code. The step from the perfect cell's highest filled level to the valence-band top is 0.39 eV, by two HSE06 runs in our DFT code on r²SCAN+rVV10's structures: the perfect supercell at its one k-point, and the crystal's own cell on a k-mesh. Having only one k-point shifts that level, usually downwards through the exact exchange, and counting the step from it cancels that error.", "As the Fermi level rises through the gap, the defect's charge goes from +1 to −1. (+1/−1) lies 0.35 eV above the valence-band top and 0.68 eV below the conduction-band bottom. It takes more than one electron at once (negative U), and there the charge 0 lies 0.34 eV higher by a hydrogen-like estimate.", "Counting from the valence-band top, the study from r²SCAN+rVV10's energies, in the same gap, has (+1/−1) at 0.22 eV.", "At a charge of +1, it has 4 Se at 2.35 Å, where Si had 4 Se at 2.28 Å. At a charge of −1, it has 3 Se at 2.40 to 2.46 Å, where Si had 4 Se at 2.28 Å (of which 1 Se is now 4.36 Å away), and lies 2.0 Å off the site.", "At a charge of −1 it has moved so far that it is really an interstitial beside a vacancy. Only the nearest neighbours are listed, so longer bonds may be left out.", "The remaining notes are on the crystal's structure and ground state.", "At its size, the gap in r²SCAN+rVV10 is typically 20 to 40% too narrow, by our tests, and can be under half the real one."]}, "run_times": {"this_property": ["Our DFT code, r²SCAN single point, 2 runs (13 atoms): 17 s (5×5×5 k-mesh) and 18 s (3×3×3 k-mesh) on 4 vCPUs (Intel Xeon Platinum 8259CL).", "Our DFT code, r²SCAN single point with band energies, 2 runs (13 atoms, 4×4×4 k-mesh): 17 s (bands at 21 k-points) and 30 s (bands at 34 k-points) on 4 vCPUs.", "Our DFT code, HSE06 single point (13 atoms, 4×4×4 k-mesh): 64 s on 16 vCPUs (AMD EPYC).", "Our DFT code, r²SCAN single point with band energies (13 atoms, 4×4×4 k-mesh, bands at 4 k-points): 14 s on 4 vCPUs (AMD EPYC).", "Our DFT code, r²SCAN DFPT Γ-point phonons, permittivity and Born charges with their ground state (13 atoms, 4×4×4 k-mesh, 6×6×6 k-mesh for the density and further k-points of its own for the field's response): 80 s on 16 vCPUs (AMD EPYC).", "pydefect, finite-size charge corrections, 15 runs: 2 to 5 s each on 4 vCPUs, summing to 38 s.", "Our DFT code, HSE06 single point of the perfect supercell for the step to the valence-band top (52 atoms, 1 k-point): 60 s on 16 vCPUs (Intel Xeon).", "Our DFT code, HSE06 single point with band edges for the step to the valence-band top (13 atoms, 80 k-points): 2.1 min on 16 vCPUs (Intel Xeon).", "Its runs, timed or not, include those on the perfect crystal, and the semilocal search for the defect's structures."]}}